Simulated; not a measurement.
{"formula": "Sc2CuAuC", "space_group": "P4/mmm", "property": "Bader charges", "method": {"name": "r²SCAN, with Bader's analysis of the density", "program": "our DFT code", "known_error": "In our tests on over 100 crystals, our DFT code's and VASP's mean charges of an element differed by 0.01 e in the median, and by about 0.3 e at most, in perchlorates, where our DFT code's match a calculation with all the electrons."}, "notes": ["A Bader charge is not an oxidation state: in a salt it's usually smaller, and in an alloy it also counts how the atoms share the space.", "Our own script averages the atoms' charges, and gives any maximum of the density on a bond between two like atoms of a non-metal or metalloid to those atoms.", "Electrons between the atoms, as in an electride, count as an atom's unless the density has a maximum there.", "The values leave out spin–orbit coupling."], "values": {"mean_charges_e": {"Sc": 1.68, "Cu": 0.1, "Au": -1.68, "C": -1.78}, "mean_basin_volumes_Å3": {"Sc": 10.5, "Cu": 14.1, "Au": 29.8, "C": 13.4}}, "structure": {"cell": {"a": 4.531, "c": 3.819}, "sites": [["Sc", "2e", 0, 0.5, 0.5], ["Cu", "1a", 0, 0, 0], ["Au", "1c", 0.5, 0.5, 0], ["C", "1b", 0, 0, 0.5]], "relaxed_in": "r²SCAN", "starting_structure": "a calculated one from the Alexandria database"}, "ground_state": {"method": "r²SCAN", "program": "our DFT code", "energy_above_hull_meV_per_atom": 82, "magnetic_order": "none"}, "run_times": {"this_property": ["Our DFT code, r²SCAN single point with Bader charges (5 atoms, 1,134 k-points): 16 s on 4 vCPUs (Intel Xeon)."]}}